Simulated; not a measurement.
{"formula": "MnAsSe4", "space_group": "C2/m", "property": "phonon spectrum", "method": {"name": "harmonic phonons by finite displacements in r²SCAN+rVV10", "program": "The DFT code for the forces and phonopy 4.13 for the interpolation, with our own scripts for the force constants and sums", "known_error": "In our tests on crystals that r²SCAN makes magnetic metals, the highest optical frequency at Γ, without any longitudinal shift, was typically 4% from the measured one and at worst 19% (12 crystals), but it gave a stable ferromagnet (hcp Co) a large imaginary mode in two programs."}, "notes": ["The force constants are from frozen waves at 14 distinct wavevectors, on a superlattice that is at least 12 Å across. The softest waves were calculated again with more k-points.", "The electrons are smeared by 0.15 eV, which weakens any anomaly that comes from the Fermi surface.", "The sums over the modes are given whether or not the crystal survives to each temperature, and leave out anharmonicity, thermal expansion, the electrons' part and the spins' part.", "The k-points can move a metal's low modes far: in our tests a denser mesh raised one by half in one metal, and made a large imaginary one real in another.", "An instability that the Fermi surface causes between the calculated wavevectors could be missed, as could a weak one to a uniform strain.", "The Debye temperature is that of a Debye spectrum with the same mean frequency, and can lie far from the usual one, which rests on the sound waves.", "The dispersion's lines are in the reciprocal axes of the conventional cell, and run from Γ up to the wave that doubles the primitive cell. A point with * is interpolated, which is least sure for the lowest branches, and can make a real mode imaginary.", "Wavevectors q are in the reciprocal axes of the conventional cell.", "The remaining notes are on the crystal's structure and ground state.", "Without a U, r²SCAN+rVV10 can turn an insulating sulfide or selenide with moments into a metal, as r²SCAN did GaV₄S₈ in our tests, though most such metals had no gap in HSE06 either.", "r²SCAN+rVV10 can give a metal moments that are too large, or that the real one lacks, and can choose the wrong order."], "caution": "Some of these results are doubtful; see the notes after them.", "structure": {"cell": {"a": 12.025, "b": 3.58, "c": 6.277, "beta": 99.12}, "sites": [["Mn", "2a", 0, 0, 0], ["As", "2d", 0, 0.5, 0.5], ["Se", "4i", 0.124, 0, 0.3515], ["Se", "4i", 0.3813, 0, 0.1194]], "relaxed_in": "r²SCAN+rVV10", "starting_structure": "a calculated one from the Alexandria database"}, "values": {"has_imaginary_modes": false, "highest_frequency_cm-1": 297, "optical_frequencies_at_gamma_cm-1": [92, 92, 136, 138, 142, 144, 157, 158, 174, 178, 183, 201, 224, 283, 297], "frequencies_at_zone_boundary_cm-1": {"q = (1, 0, 0)": [20, 25, 45, 84, 94, 137, 138, 141, 150, 152, 156, 176, 177, 178, 202, 225, 287, 296], "q = (1, 0, 1/2)": [42, 51, 69, 72, 104, 107, 128, 143, 144, 152, 165, 171, 178, 197, 221, 243, 254, 284], "q = (0, 0, 1/2)": [49, 53, 66, 69, 107, 108, 127, 144, 145, 149, 167, 174, 178, 200, 219, 242, 256, 283], "q = (1/2, 1/2, 0)": [72, 91, 101, 118, 119, 135, 136, 148, 149, 156, 164, 165, 165, 184, 212, 238, 266, 266], "q = (1/2, 1/2, 1/2)": [73, 88, 96, 101, 127, 143, 144, 148, 149, 152, 157, 160, 170, 172, 190, 241, 279, 283]}, "dispersion_cm-1": {"(ζ, 0, 0)": {"ζ = 0": [0, 0, 0, 92, 92, 136, 138, 142, 144, 157, 158, 174, 178, 183, 201, 224, 283, 297], "ζ = 1/4*": [8, 10, 17, 91, 92, 136, 138, 143, 143, 156, 158, 175, 178, 182, 201, 224, 284, 297], "ζ = 1/2": [14, 18, 31, 88, 93, 136, 138, 143, 145, 155, 157, 176, 177, 181, 201, 224, 285, 297], "ζ = 3/4*": [18, 23, 41, 85, 94, 136, 138, 142, 148, 153, 157, 176, 177, 179, 202, 225, 287, 296], "ζ = 1": [20, 25, 45, 84, 94, 137, 138, 141, 150, 152, 156, 176, 177, 178, 202, 225, 287, 296]}, "(0, ζ, 0)": {"ζ = 0": [0, 0, 0, 92, 92, 136, 138, 142, 144, 157, 158, 174, 178, 183, 201, 224, 283, 297], "ζ = 1/4*": [39, 65, 88, 88, 128, 133, 143, 143, 154, 157, 157, 169, 171, 178, 190, 257, 259, 275], "ζ = 1/2": [71, 92, 101, 116, 121, 134, 138, 148, 149, 155, 164, 165, 165, 184, 212, 238, 266, 266], "ζ = 3/4*": [43, 70, 86, 87, 129, 137, 144, 144, 152, 154, 156, 168, 173, 178, 189, 255, 260, 275], "ζ = 1": [20, 25, 45, 84, 94, 137, 138, 141, 150, 152, 156, 176, 177, 178, 202, 225, 287, 296]}, "(0, 0, ζ)": {"ζ = 0": [0, 0, 0, 92, 92, 136, 138, 142, 144, 157, 158, 174, 178, 183, 201, 224, 283, 297], "ζ = 1/8*": [6, 19, 31, 90, 90, 134, 140, 142, 144, 154, 160, 171, 180, 186, 205, 223, 281, 295], "ζ = 1/4*": [17, 38, 60, 81, 86, 131, 137, 141, 144, 151, 163, 171, 178, 194, 217, 221, 275, 289], "ζ = 3/8*": [33, 54, 68, 79, 85, 125, 128, 143, 145, 149, 166, 175, 176, 199, 220, 232, 265, 285], "ζ = 1/2": [49, 53, 66, 69, 107, 108, 127, 144, 145, 149, 167, 174, 178, 200, 219, 242, 256, 283]}}, "density_of_states": {"bin_width_cm-1": 20, "percent_of_modes": [0, 2, 3, 6, 9, 5, 10, 22, 17, 6, 2, 3, 4, 8, 2]}, "mean_frequency_cm-1": 155, "mean_frequency_by_element_cm-1": {"Mn": 223, "As": 151, "Se": 140}, "debye_temperature_of_the_mean_frequency_K": 298, "widest_gap_cm-1": 0, "zero_point_energy_meV_per_atom": 28.9, "vibrational_free_energy_meV_per_atom": {"50 K": 28, "100 K": 24, "200 K": 4, "298 K": -28, "600 K": -168, "1000 K": -413}, "vibrational_entropy_J_per_K_mol_atoms": {"50 K": 4.0, "100 K": 12.4, "200 K": 26.2, "298 K": 35.4, "600 K": 52.3, "1000 K": 64.9}, "isochoric_heat_capacity_J_per_K_mol_atoms": {"50 K": 7.7, "100 K": 16.6, "200 K": 22.2, "298 K": 23.7, "600 K": 24.6, "1000 K": 24.8}, "isochoric_specific_heat_at_298_K_J_per_g_K": 0.318, "mean_on_site_force_constant_N_per_m": {"Mn": 177, "As": 116, "Se": 102}, "rms_displacement_along_one_axis_at_298_K_Å": {"Mn": 0.104, "As": 0.114, "Se": 0.113}, "rms_displacement_along_one_axis_at_0_K_Å": {"Mn": 0.043, "As": 0.044, "Se": 0.044}, "rms_displacement_by_axis_at_298_K_Å": {"Mn": {"a": 0.136, "b": 0.084, "c": 0.08}, "As": {"a": 0.152, "b": 0.089, "c": 0.088}, "Se": {"a": 0.135, "b": 0.099, "c": 0.099}}}, "ground_state": {"method": "r²SCAN+rVV10", "program": "dft", "energy_above_hull_meV_per_atom": 46, "magnetic_order": "ferromagnetic"}, "notes_on_the_results": {"notes": ["The zone's boundary is listed only where a wave doubles the cell. The softest mode there has 71% of its kinetic energy on Se, 16% on As and 13% on Mn, and moves the atoms mostly along b.", "The spectrum has no gap wider than 6 cm⁻¹.", "The displacements are rough, since they rest on long waves that slide layers, chains or molecules past one another.", "The forces are those of its calculated ferromagnetic order at 0 K."]}, "run_times": {"this_property": ["r²SCAN+rVV10 single point, 125 runs (spin-polarised): from 30 s (6 atoms, 768 k-points) to 11 min (24 atoms, 192 k-points) on 16 vCPUs, summing to 8.2 h.", "phonopy, phonon spectrum and thermal properties from given force constants (6 atoms): 2 s on 4 vCPUs (AMD EPYC).", "phonopy, phonon density of states from given force constants (6 atoms): 2 s on 4 vCPUs (AMD EPYC).", "phonopy, phonon dispersion from given force constants (6 atoms): 2 s on 4 vCPUs (AMD EPYC).", "Together these used 131 vCPU-hours."]}}